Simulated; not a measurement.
{"formula": "NaCeNiF6", "space_group": "P-31c", "property": "effective masses", "method": {"name": "r²SCAN+U without spin–orbit coupling or phonons, as the bare bands' conductivity masses, averaged over each edge's carriers at 300 K", "program": "The DFT code and BoltzTraP2 26.3.1"}, "notes": ["A carrier's mass is the harmonic mean over directions.", "The distance to the next band is the least at one k-point, among the states within 0.1 eV of the edge.", "The moments are held in their order, which a real crystal may have lost at 300 K. Another order, even of nearly the same energy, can halve or double a heavy mass.", "Values are capped at 50 mₑ. A heavier mass is only rough, and the interpolation's noise can make it far too light.", "These masses can depend strongly on the U, and with the same U two codes differed by a quarter in one of our tests. Real carriers in such a crystal may hop as small polarons, which are left out.", "Coordinates of k are in the reciprocal axes of the conventional cell.", "The remaining notes are on the crystal's structure and ground state.", "In our tests on five chlorides and bromides, the gap in r²SCAN with a U was up to 1.5 eV too narrow. We have tested no fluoride, whose gap may be several eV too narrow.", "r²SCAN+U can choose the wrong magnetic order, or give one to a crystal that really has none."], "caution": "Some of these results are doubtful; see the notes after them.", "structure": {"cell": {"a": 5.771, "c": 8.874}, "sites": [["Na", "2b", 0, 0, 0], ["Ce", "2c", "1/3", "2/3", 0.25], ["Ni", "2d", "2/3", "1/3", 0.25], ["F", "12i", 0.0405, 0.3691, 0.6289]], "relaxed_in": "r²SCAN+U (U = 1 eV on Ce and 2.4 eV on Ni)", "starting_structure": "a calculated one from the Alexandria database"}, "values": {"electron_mass_mₑ": "over 50", "electron_masses_by_direction_mₑ": {"in the ab plane": "over 50", "along c": "over 50"}, "electron_density_of_states_mass_mₑ": "over 50", "conduction_bottom_at": "L", "distance_to_the_next_conduction_band_of_its_spin_eV": 0.0, "hole_mass_mₑ": "over 50", "hole_masses_by_direction_mₑ": {"in the ab plane": "over 50", "along c": "over 50"}, "hole_density_of_states_mass_mₑ": 41, "effective_density_of_valence_states_at_300_K_per_cm3": 6.7e+21, "valence_top_at": "L", "distance_to_the_next_valence_band_of_its_spin_eV": 2.95}, "ground_state": {"method": "r²SCAN+U", "program": "dft", "energy_above_hull_meV_per_atom": 123, "magnetic_order": "antiferromagnetic", "kind_of_order_is_decided_in_this_method": false}, "notes_on_the_results": {"notes": ["Electrons, whose edge lies at L: 480 mₑ in the ab plane and 77000 along c, with a harmonic mean of 720. Their density-of-states mass, with all bands and valleys, is 58 mₑ. At the edge's own wavevector, the next band of its spin lies 0.03 eV higher. Among the states within 0.1 eV of the edge, that vertical distance falls to zero.", "Holes, whose edge lies at L: 1100 mₑ in the ab plane and over 100000 along c, with a harmonic mean of 1700. Their density-of-states mass, with all bands and valleys, is 41.3 mₑ. At the edge's own wavevector, the next band of its spin lies 2.96 eV lower. Among the states within 0.1 eV of the edge, that vertical distance falls to about 2.95 eV.", "HSE06 puts the conduction bottom near k = (0.65, −0.32, 0.48), so the electrons' masses may differ from these.", "HSE06 puts the valence top near k = (0.65, −0.32, 0.48), so the holes' masses may differ from these.", "The gap of these bands, 2.26 eV, is well under HSE06's, 4.40, but HSE06 can overstate the gaps of such compounds, so either may be the nearer.", "The conduction band may be cerium's 4f, which r²SCAN misplaces.", "The remaining notes are on the crystal's structure and ground state.", "The magnetic order is undecided, since the lowest states are too close to rank with confidence."], "on_the_method": {"known_error": "We have no test on magnets or on bands as narrow as its electrons' and holes', whose masses depend strongly on the functional and the U, and whose real carriers often hop as small polarons."}}, "run_times": {"this_property": ["r²SCAN+U single point with band energies, 5 runs (18 atoms, 245 k-points, spin-polarised): from 31 s (bands at 1 k-point) to 4.3 min (bands at 320 k-points) on 16 vCPUs, summing to 10 min.", "BoltzTraP2, band interpolation and Boltzmann transport (18 atoms, 12 bands, 32 irreducible k-points): 6 s on 4 vCPUs (Intel Xeon).", "Together these used 2.7 vCPU-hours."]}}